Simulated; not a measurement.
{"material": "amorphous SiO₂/largely crystalline HfO₂ with an oxide layer of 75% Sm and 25% Al", "family": "dipole layers between amorphous silica and largely crystalline hafnia", "design": {"dopant": "Sm", "codopant": "Al", "share": 25}, "added_cations_1e14_per_cm2": {"Al": 1.81, "Sm": 5.44}, "method": "Learned potentials made this structure. NEP89 quenched the two films, and PET-MAD relaxed them, and then, with every mass set to 25 u, melted the middle of the stack at 5000 K, held it at 3200 K for 4.5 ps, cooled it to 1400 K in 9 ps and then to 100 K, and relaxed it. r²SCAN in our DFT code at 500 eV (PAW, Γ point, dipole correction) then relaxed it for up to 12 steps, towards 0.12 eV/Å. Atoms tagged 0 stayed where the potentials put them, and those tagged 2 moved as one body. The undoped stacks' and crystalline oxides' values were calculated beforehand in our DFT code, with the same PAW files. A threshold shift is the vacuum step of a blank, which is the same stack with a layer of HfO₂, less this stack's. The learned potential is poor for open 4f shells, so it melted Y in place of Sm, and only the DFT relaxation tells the two apart. There Sm is trivalent, with its 4f electrons held in the core, so their levels are left out of the gap.", "check_against_measurements": "This method missed its check: for six elements, differences between mean shifts were 0.32 V off, where 0.25 was allowed and predicting no change gives 0.44. That supports a large change's direction, and not its size. The other quantities are unchecked. Measured with Al alone, in other stacks: +40 mV for each 10¹⁴/cm² (Suarez-Segovia et al., IEEE Electron Device Letters), and +0.12 V for 0.56 nm of its oxide (Zheng et al., IEEE Transactions on Electron Devices, 2022). No measured shift was compared for Sm.", "limits": "There is no silicon channel, gate metal or fixed charge, and the layer was put at the interface by hand. The potentials have no explicit long-range electrostatics. PET-MAD's energies favour large dipoles more than r²SCAN's do, so it probably exaggerates differences between layers. The slab's free faces can set its gap. The melt's height is fixed by an assumed volume for each oxide, which the added thickness mostly repeats.", "note": "This is one small glass. Its step scatters from glass to glass by 0.6 to 1.2 V, depending on the layer, so only the mean of many is a prediction. A state's shares are as our DFT code divides it among the atoms, and another division would give other shares.", "caution": "Some of these results are doubtful; see the notes after them.", "zero_of_the_shifts": "The blank only adds HfO₂ to HfO₂, which should shift nothing, yet its vacuum step lies 0.26 ± 0.05 V from that of the stack with no layer, for an unknown cause. So the zero of these shifts is unsure by about that much, and those from the blank were mostly more negative than the measured ones.", "threshold_shift_of_all_cells_V": {"mean": -0.41, "standard_error": 0.08, "cells": 128, "mean_from_the_stack_with_no_layer": -0.145}, "r2SCAN": {"vacuum_step_hafnia_less_silica_eV": -1.263, "slab_gap_eV": 4.482, "highest_filled_state_shares": {"O": 0.95, "Si": 0.03, "Hf": 0.0, "Sm": 0.01, "Al": 0.0}, "lowest_empty_state_shares": {"O": 0.39, "Si": 0.0, "Hf": 0.61, "Sm": 0.0, "Al": 0.0}, "threshold_shift_V": -0.345, "largest_force_left_eV_per_angstrom": 0.702, "dopants": {"Al": {"effective_coordination_number": 3.95, "oxygen_bond_angstrom": 1.777, "share_of_its_oxygens_on_Si": 0.5, "share_of_its_oxygens_on_Hf": 0.38}, "Sm": {"effective_coordination_number": 5.37, "oxygen_bond_angstrom": 2.342, "share_of_its_oxygens_on_Si": 0.37, "share_of_its_oxygens_on_Hf": 0.59}}, "Si_O_Si_bridges": 42, "oxygens_on_one_Si": 12, "O_O_bonds": 0}, "structure_from_the_learned_potentials": {"cell_angstrom": [10.5, 10.5, 29.0], "elements": "O O O Si O Si O Si O O O Si Si O Si O Si O O Si O O O Si Si O O O Si Si O Si O Si O Si O Si O Si O O Si O Si O O O O Si O O O O O O O O O O Si O Si O Si O O O O O Si O Hf Hf O Hf O O O O O O Hf O Hf Hf O Hf O Hf O O O O O Hf Hf Hf O O Hf O Hf O O O O Hf Hf O O O Hf O O O Hf O O Hf O O O Hf O O O O O O Hf O Hf O O O Hf O O Hf O O Hf O O O O O Sm O O O O O Sm Sm Al Al O O O Sm Sm Sm", "tags": "11101001101000111110100100000011100101010110010010110101001111001000111022211212212212111122111211121212112121212212112221222121211121221212122111111111111111111111", "positions_angstrom": [[2.528, 5.837, 10.073], [4.346, 9.162, 11.635], [6.499, 7.891, 10.211], [3.048, 6.274, 8.598], [7.153, 5.795, 11.82], [3.704, 4.766, 6.132], [3.866, 1.414, 7.643], [5.15, 9.051, 13.042], [3.843, 6.434, 15.237], [5.513, 8.206, 5.518], [5.936, 3.388, 11.151], [8.765, 9.824, 6.45], [5.03, 0.634, 8.46], [2.208, 0.648, 5.694], [3.438, 7.937, 15.326], [6.147, 7.802, 12.849], [5.626, 7.041, 9.146], [8.618, 8.066, 11.729], [8.389, 1.502, 10.006], [8.962, 6.721, 6.642], [1.073, 4.988, 12.261], [8.94, 5.704, 7.921], [10.147, 10.12, 5.606], [2.429, 4.77, 11.301], [7.987, 1.631, 8.437], [7.657, 6.452, 5.671], [0.04, 3.918, 9.078], [5.44, 9.821, 7.568], [5.764, 9.775, 5.961], [8.961, 4.293, 8.718], [3.302, 0.983, 12.216], [7.144, 7.404, 11.646], [0.822, 1.365, 9.19], [3.611, 1.467, 6.042], [2.461, 5.691, 5.529], [6.631, 4.712, 10.702], [8.666, 0.412, 7.64], [0.696, 4.529, 13.79], [1.766, 6.825, 7.776], [0.979, 10.245, 9.272], [6.324, 6.992, 7.715], [8.071, 4.377, 10.015], [3.531, 10.401, 11.026], [6.371, 1.542, 8.51], [6.106, 6.777, 6.11], [9.13, 0.111, 12.119], [8.414, 3.063, 7.788], [5.112, 5.533, 5.706], [2.338, 9.928, 10.087], [1.471, 6.856, 6.167], [5.623, 5.523, 9.71], [10.373, 9.442, 10.175], [4.819, 0.511, 5.366], [4.667, 0.556, 10.031], [8.879, 8.308, 7.046], [3.697, 4.736, 12.248], [3.632, 4.993, 7.753], [3.628, 3.132, 5.72], [5.037, 4.0, 16.418], [10.422, 2.34, 11.366], [9.81, 9.181, 11.709], [2.906, 1.24, 15.661], [1.202, 9.896, 6.112], [1.726, 8.403, 5.633], [8.984, 1.593, 11.497], [1.096, 9.805, 7.717], [4.09, 7.516, 8.796], [7.354, 10.024, 5.634], [8.032, 2.328, 12.584], [2.152, 3.317, 10.542], [0.742, 2.766, 10.003], [10.402, 6.494, 5.9], [4.047, 9.613, 23.2], [9.304, 9.608, 23.212], [5.194, 0.86, 23.634], [5.67, 7.94, 18.095], [1.589, 0.896, 20.029], [0.268, 2.608, 21.816], [3.947, 8.862, 14.093], [5.519, 6.112, 21.815], [5.19, 4.363, 23.629], [4.554, 9.209, 19.092], [4.043, 6.11, 23.2], [8.05, 2.608, 21.629], [3.944, 0.188, 16.862], [1.385, 0.86, 22.098], [6.787, 4.406, 19.971], [2.74, 9.745, 19.531], [0.511, 0.322, 14.927], [8.199, 6.155, 19.444], [0.27, 9.61, 21.817], [8.045, 6.112, 21.629], [3.806, 1.142, 18.629], [7.406, 0.85, 19.886], [1.877, 7.898, 19.854], [1.38, 7.859, 22.094], [5.509, 4.601, 18.233], [2.694, 2.566, 19.446], [6.84, 7.837, 19.929], [2.754, 0.865, 23.573], [6.418, 2.481, 15.914], [10.447, 7.854, 23.627], [2.718, 5.992, 19.462], [5.189, 7.86, 23.631], [9.708, 8.554, 15.75], [9.802, 10.082, 18.296], [8.008, 0.86, 23.591], [8.58, 5.946, 15.572], [4.044, 2.61, 23.202], [7.863, 4.075, 15.107], [2.793, 6.107, 21.611], [4.346, 6.412, 18.428], [1.381, 4.358, 22.095], [2.799, 9.621, 21.612], [9.521, 2.566, 18.034], [5.525, 9.613, 21.821], [8.053, 2.723, 19.423], [6.838, 6.139, 17.895], [2.75, 4.361, 23.568], [9.302, 2.606, 23.212], [0.265, 6.107, 21.812], [1.961, 9.826, 17.676], [8.004, 7.861, 23.586], [6.635, 4.361, 22.111], [10.447, 4.357, 23.63], [8.138, 1.443, 15.276], [2.797, 2.608, 21.611], [1.471, 4.334, 19.974], [2.751, 7.862, 23.563], [1.566, 2.848, 17.817], [8.25, 9.525, 19.374], [1.424, 5.986, 17.969], [9.299, 6.106, 23.211], [10.277, 5.646, 14.519], [8.004, 4.359, 23.585], [8.054, 9.618, 21.63], [0.18, 4.314, 18.283], [10.451, 0.857, 23.632], [5.782, 0.626, 16.291], [6.639, 0.861, 22.115], [7.224, 9.184, 17.652], [5.524, 2.61, 21.822], [6.634, 7.861, 22.112], [9.382, 5.742, 17.415], [7.339, 7.391, 15.323], [6.761, 2.938, 17.915], [3.95, 4.149, 19.416], [9.409, 7.726, 19.354], [0.438, 0.996, 17.101], [4.34, 8.635, 16.556], [0.368, 8.856, 12.876], [1.844, 8.233, 15.471], [5.426, 2.719, 14.165], [10.364, 3.085, 13.931], [4.158, 4.577, 14.35], [7.573, 9.584, 15.462], [8.678, 2.736, 14.202], [0.496, 9.062, 14.626], [2.071, 3.912, 14.452], [6.12, 10.272, 13.466], [9.32, 4.464, 19.746], [0.364, 8.021, 17.628], [5.668, 1.729, 12.339], [1.835, 1.668, 13.867]]}, "structure_after_r2SCAN": {"cell_angstrom": [10.5, 10.5, 29.0], "elements": "O O O Si O Si O Si O O O Si Si O Si O Si O O Si O O O Si Si O O O Si Si O Si O Si O Si O Si O Si O O Si O Si O O O O Si O O O O O O O O O O Si O Si O Si O O O O O Si O Hf Hf O Hf O O O O O O Hf O Hf Hf O Hf O Hf O O O O O Hf Hf Hf O O Hf O Hf O O O O Hf Hf O O O Hf O O O Hf O O Hf O O O Hf O O O O O O Hf O Hf O O O Hf O O Hf O O Hf O O O O O Sm O O O O O Sm Sm Al Al O O O Sm Sm Sm", "tags": "11101001101000111110100100000011100101010110010010110101001111001000111022211212212212111122111211121212112121212212112221222121211121221212122111111111111111111111", "positions_angstrom": [[2.599, 5.818, 10.092], [4.457, 9.221, 11.518], [6.531, 7.931, 10.161], [3.048, 6.274, 8.598], [7.08, 5.839, 11.801], [3.704, 4.766, 6.132], [3.866, 1.414, 7.643], [5.168, 9.07, 12.964], [3.555, 6.711, 15.723], [5.513, 8.206, 5.518], [5.964, 3.38, 10.968], [8.765, 9.824, 6.45], [5.03, 0.634, 8.46], [2.208, 0.648, 5.694], [3.361, 8.203, 15.28], [6.426, 8.052, 12.816], [5.624, 7.067, 9.133], [8.75, 7.975, 11.573], [8.412, 1.572, 9.987], [8.962, 6.721, 6.642], [1.089, 5.306, 12.248], [8.94, 5.704, 7.921], [10.147, 10.12, 5.606], [2.402, 4.813, 11.349], [7.987, 1.631, 8.437], [7.657, 6.452, 5.671], [0.04, 3.918, 9.078], [5.44, 9.821, 7.568], [5.764, 9.775, 5.961], [8.961, 4.293, 8.718], [3.119, 0.941, 12.159], [7.227, 7.44, 11.558], [0.907, 1.406, 9.181], [3.611, 1.467, 6.042], [2.461, 5.691, 5.529], [6.636, 4.742, 10.651], [8.666, 0.412, 7.64], [0.521, 4.95, 13.759], [1.766, 6.825, 7.776], [0.983, 10.282, 9.25], [6.324, 6.992, 7.715], [8.115, 4.457, 10.037], [3.489, 10.387, 10.977], [6.371, 1.542, 8.51], [6.106, 6.777, 6.11], [8.834, 0.085, 12.082], [8.414, 3.063, 7.788], [5.112, 5.533, 5.706], [2.295, 9.828, 10.078], [1.471, 6.856, 6.167], [5.613, 5.559, 9.694], [10.266, 9.609, 10.098], [4.819, 0.511, 5.366], [4.557, 0.644, 9.993], [8.879, 8.308, 7.046], [3.639, 4.528, 12.33], [3.632, 4.993, 7.753], [3.628, 3.132, 5.72], [5.026, 4.392, 16.538], [10.38, 2.216, 11.406], [9.734, 9.274, 11.608], [2.773, 1.557, 15.455], [1.202, 9.896, 6.112], [1.726, 8.403, 5.633], [8.845, 1.62, 11.525], [1.096, 9.805, 7.717], [4.09, 7.516, 8.796], [7.354, 10.024, 5.634], [7.927, 2.463, 12.549], [2.022, 3.337, 10.706], [0.682, 2.755, 10.039], [10.402, 6.494, 5.9], [4.22, 10.147, 23.095], [9.476, 10.142, 23.108], [5.366, 1.394, 23.529], [5.894, 8.361, 17.599], [1.767, 1.404, 19.916], [0.44, 3.142, 21.711], [3.936, 8.386, 13.764], [5.692, 6.646, 21.71], [5.362, 4.896, 23.525], [4.676, 9.71, 18.602], [4.216, 6.643, 23.095], [8.222, 3.142, 21.524], [3.967, 0.626, 16.698], [1.558, 1.394, 21.993], [6.961, 4.94, 19.918], [2.98, 10.247, 19.392], [0.244, 0.556, 14.791], [8.345, 6.702, 19.385], [0.443, 10.144, 21.712], [8.218, 6.645, 21.524], [3.913, 1.662, 18.454], [7.562, 1.386, 19.813], [2.073, 8.421, 19.76], [1.552, 8.392, 21.989], [5.655, 5.108, 18.266], [2.832, 3.076, 19.328], [6.978, 8.358, 19.746], [2.926, 1.398, 23.468], [6.474, 3.026, 15.967], [10.62, 8.388, 23.523], [2.924, 6.521, 19.374], [5.362, 8.394, 23.526], [9.54, 8.589, 15.457], [9.837, 10.542, 18.065], [8.18, 1.394, 23.486], [8.486, 6.633, 15.647], [4.217, 3.143, 23.097], [7.826, 4.674, 15.08], [2.965, 6.64, 21.506], [4.608, 6.951, 18.438], [1.554, 4.892, 21.99], [2.971, 10.155, 21.508], [9.685, 3.106, 17.972], [5.698, 10.147, 21.716], [8.242, 3.258, 19.357], [7.06, 6.539, 17.779], [2.923, 4.895, 23.464], [9.474, 3.139, 23.107], [0.437, 6.641, 21.707], [2.071, 10.294, 17.609], [8.177, 8.394, 23.481], [6.808, 4.894, 22.006], [10.619, 4.891, 23.525], [8.138, 2.027, 15.23], [2.97, 3.142, 21.507], [1.621, 4.86, 19.881], [2.923, 8.396, 23.458], [1.739, 3.426, 17.705], [8.308, 10.037, 19.253], [1.624, 6.484, 17.9], [9.472, 6.64, 23.106], [10.112, 6.096, 14.429], [8.176, 4.893, 23.48], [8.226, 10.152, 21.525], [0.354, 4.864, 18.197], [10.624, 1.391, 23.528], [5.793, 1.164, 16.168], [6.812, 1.395, 22.01], [7.28, 9.836, 17.548], [5.696, 3.144, 21.717], [6.807, 8.395, 22.007], [9.561, 6.332, 17.316], [6.892, 7.946, 15.759], [6.908, 3.446, 17.911], [4.095, 4.672, 19.415], [9.542, 8.275, 19.323], [0.563, 1.515, 16.955], [4.383, 9.153, 16.182], [0.359, 9.102, 12.734], [1.81, 8.703, 15.332], [5.493, 3.238, 14.204], [10.147, 3.548, 13.696], [3.913, 4.902, 14.58], [7.544, 10.22, 15.296], [8.484, 3.298, 14.055], [0.373, 9.298, 14.469], [1.78, 4.264, 14.567], [5.819, 10.439, 13.545], [9.485, 5.019, 19.652], [0.473, 8.478, 17.54], [5.299, 2.031, 12.437], [1.545, 1.966, 13.603]]}, "notes_on_the_results": {"known_limit": "Where our DFT code holds a lanthanide's 4f shell in the core, it uses pslibrary's PAW files with an added f projector. That projector was set by agreement with VASP, so a repeat in VASP isn't wholly independent. "}, "run_times": ["melt and quench of 2 cells with the learned potential PET-MAD, 64 runs (164 atoms): 2,030 to 4,439 s each on 4 vCPUs (AMD EPYC, Intel Xeon).", "r²SCAN relaxation in our DFT code, 128 runs (164 atoms): 111 to 1,265 s each on 16 vCPUs (AMD EPYC, Intel Xeon).", "HSE06 single point in our DFT code, 4 runs (164 atoms): 467 to 897 s each on 16 vCPUs (AMD EPYC, Intel Xeon)."]}